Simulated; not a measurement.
{"formula": "CsTmZnTe3", "space_group": "Cmcm", "property": "relaxed structure and ground state", "method": {"name": "r²SCAN", "program": "VASP 6.6.1", "in_general": "The crystal is relaxed with density functional theory in VASP, a plane-wave PAW code, using r²SCAN, a meta-GGA functional, with spin. DFT starts from a learned potential's guess (PET-MAD or PET-OMat) where that lies near the starting structure, and from the starting structure too where the guess goes far. A few collinear magnetic orders are tried wherever a moment survives, and the relaxation keeps the starting symmetry unless such an order lowers it. All this is at 0 K, for perfectly ordered crystals, without zero-point energy, spin–orbit coupling, a Hubbard U or long-range dispersion forces. VASP gives the energies, forces and stresses, and our own optimiser moves the atoms and the cell, with the stress corrected for the finite cutoff.", "caveats": ["Holding 4f in the core leaves false steps in formation energy. Beyond La's own error against measurement, our sesquioxides in plain r²SCAN are bound too weakly by 0.4 eV for each Pr, 0.2 for Nd and 0.1 for Sm, Gd or Lu, and too strongly by 0.1 for Tb to Er and 0.25 for Tm.", "The steps are smaller in halides and alloys. The energy above competing phases mostly cancels these steps. A frozen 4f shell overstates the lanthanides' contraction. In our r²SCAN tests against measured cells, insulators' volumes were typically 2% too large with Pr or Nd and 1 to 2% too small with Dy to Tm, against 0.5% too large with Y, La or Lu.", "Spin–orbit coupling, which is left out, may narrow this gap. In our tests on 257 tellurides, pooled over methods from PBE and r²SCAN to hybrids and G₀W₀, it took 0.2 eV off the gap in the median, and up to 0.6.", "Our PAW files hold the 4f electrons of Tm in the core, as those of a trivalent ion, so its 4f moments and levels are left out unless a method treats that shell by name."]}, "notes": ["Tm is calculated as trivalent, with its 4f electrons held in the core, so their moment and levels are left out.", "Holding 4f in the core leaves false steps in formation energy. Beyond La's own error against measurement, our sesquioxides in plain r²SCAN are bound too weakly by 0.4 eV for each Pr, 0.2 for Nd and 0.1 for Sm, Gd or Lu, and too strongly by 0.1 for Tb to Er and 0.25 for Tm. The steps are smaller in halides and alloys. The energy above competing phases mostly cancels these steps. A frozen 4f shell overstates the lanthanides' contraction. In our r²SCAN tests against measured cells, insulators' volumes were typically 2% too large with Pr or Nd and 1 to 2% too small with Dy to Tm, against 0.5% too large with Y, La or Lu."], "values": {"volume_Å3_per_atom": 36.19, "density_g_per_cm3": 5.73, "band_gap_eV": 1.77, "least_direct_gap_eV": 1.77, "magnetic_order_without_4f_moments": "none"}, "structure": {"cell": {"a": 4.379, "b": 17.099, "c": 11.601}, "sites": [["Cs", "4c", 0, 0.2541, 0.25], ["Tm", "4a", 0, 0, 0], ["Zn", "4c", 0, 0.5382, 0.25], ["Te", "4c", 0, 0.9421, 0.25], ["Te", "8f", 0, 0.3814, 0.5563]], "relaxed_in": "r²SCAN", "starting_structure": "a measured one from the Crystallography Open Database", "before_relaxation": {"space_group": "Cmcm", "cell": {"a": 4.347, "b": 16.712, "c": 11.516}, "sites": [["Cs", "4c", 0, 0.2551, 0.25], ["Tm", "4a", 0, 0, 0], ["Zn", "4c", 0, 0.5396, 0.25], ["Te", "4c", 0, 0.9411, 0.25], ["Te", "8f", 0, 0.3784, 0.5545]]}}, "measured": ["Measured at 153 K: a = 4.347 Å, b = 16.712 Å and c = 11.516 Å (Yao et al., Inorganic Chemistry, 2004; COD 4312037). The relaxed volume is 3.8% larger. In the measured cell, the relaxed fractional coordinates put every atom within 0.06 Å of its measured place."], "notes_on_the_results": {"notes": ["Relaxed CsTmZnTe₃: space group Cmcm, 12 atoms in the primitive cell, 36.19 Å³ per atom, 5.73 g/cm³", "Neighbours: Cs has 8 Te (2 at 3.89, 4 at 3.90 and 2 at 4.17 Å). Tm has 6 Te at 3.06 Å [TmTe₆ octahedron]. Zn has 4 Te (2 at 2.63 and 2 at 2.74 Å) [ZnTe₄ tetrahedron, angles 106 to 117°]. Te1 has 2 Zn at 2.74 Å (106° apart), 2 Tm at 3.06 Å and 2 Cs at 3.89 Å. Te2 has 1 Zn at 2.63 Å, 2 Tm at 3.06 Å and 3 Cs (2 at 3.90 and 1 at 4.17 Å). The shortest Tm–Zn distance is 3.69 Å.", "Formation energy: −1.298 eV per atom, from bcc Cs (space group Im-3m), hcp Tm (space group P6_3/mmc), hcp Zn (space group P6_3/mmc) and trigonal Te (space group P3_121).", "Magnetism: no moments survive from a start with parallel spins. Tm's 4f moment is left out, since its 4f electrons are held in the core.", "Band gap (r²SCAN): 1.77 eV, direct, at Γ. Spin–orbit coupling, which is left out, may narrow this gap. In our tests on 257 tellurides, pooled over methods from PBE and r²SCAN to hybrids and G₀W₀, it took 0.2 eV off the gap in the median, and up to 0.6."]}, "run_times": {"this_calculation": ["VASP, r²SCAN single point (12 atoms, 20 k-points, spin-polarised, light settings): 5.1 min on 4 vCPUs (AMD EPYC).", "The learned potential PET-OMat, finite-difference Hessian to precondition DFT's relaxation, 2 runs (12 atoms): 9 to 11 s each on 4 vCPUs (AMD EPYC).", "VASP, r²SCAN relaxation, 2 runs (12 atoms): 4.5 min (20 k-points, 4 steps) and 5.8 min (81 k-points, 3 steps) on 16 vCPUs.", "VASP, r²SCAN single point with band energies (12 atoms, 24 k-points, bands at 52 k-points): 4.1 min on 16 vCPUs (AMD EPYC).", "Together these used 4.2 vCPU-hours."]}}